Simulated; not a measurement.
{"film": "amorphous SiO₂", "guest": "Mg", "charge": "+2", "method": "Plane-wave PAW DFT in our DFT code, at Γ, in fixed periodic cells with one added atom of the guest. Many starts were proposed by a learned potential, and r²SCAN found every structure here, with a cutoff of 330 eV, coarse grids and a held total spin. Energies are single points at those structures, with a free spin and the program's search for lower electronic states, in r²SCAN, r²SCAN+rVV10 and PBEsol at 570 eV, and in HSE06 and DD-PBE0 at 510 eV. (The cutoffs are smooth, and the program's warnings quote their upper ends, 10% higher.) Another method may prefer another site, spin or path than r²SCAN's. DD-PBE0 is PBE0 with 1/ε∞ of exact exchange, here 0.47. A full shell with a wide gap was tested for a magnetic state only in r²SCAN. There is no spin–orbit coupling, and no thermal or zero-point term. A cell's highest filled and lowest empty Kohn–Sham levels are given where they lie at the guest, shifted for its images, which can put them outside the gap.", "cells": "The film is modelled by 6 periodic cells, with no surface, which were chosen from 12 for a low energy, a wide gap and few dangling bonds. First the learned potential PET-MAD-S 1.6 quenched them from the melt at a median rate of about 80 K/ps, with springs to keep hot anions from pairing. r²SCAN, in an earlier build of our DFT code, then aged each by keeping whichever of over 100 local disturbances lowered it, and r²SCAN+rVV10 relaxed it to zero stress. This record uses 4 of them.", "check_against_measurements": "This film and charge haven't been checked. In the method's main check, which it missed, singly charged ions' barriers in SiO₂ and As₂Se₃ were about a quarter too low. Six looser comparisons were from 56% too low to 31% too high, and four disputed or doubtful measurements were missed by factors of 2 to 9.", "known_errors": "Cells' barriers scatter by a median 21% of their mean. A missed chain leaves a barrier too high, and a missed site too low. Searched twice as hard from another seed, 11 barriers under 2.8 eV moved by a mean of 7% (37% at worst). Higher ones are usually too high: 11 moved by a mean of 12% (39% at worst), mostly downwards. The RPA, at r²SCAN's structures, differed from 113 full shells' barriers by a mean of 4%, and VASP's r²SCAN from 14 barriers by 1%. In cells four times as large, 9 barriers at charge +1 moved by a mean of 1.4%, and 3 other saddles weren't found again. Real films have rarer and deeper traps, and other defects, than a few small cells do.", "film_alone": {"atoms_in_a_cell": {"O": 72, "Si": 36}, "density_g_per_cm3": 2.24, "r²SCAN_permittivity_at_Γ_as_a_median_of_three_cells": {"static": 3.82, "optical": 2.14}, "gap_at_Γ_eV": {"r²SCAN": 6.39, "r²SCAN+rVV10": 6.27, "PBEsol": 5.66, "HSE06": 7.5, "DD-PBE0": 10.58}}, "definitions": "A cell's barrier is the highest top on the lowest chain of hops found that takes the guest from its lowest site to a site at least 10 Å away, and counts from the lowest site. The search, in r²SCAN, pulled the guest from the low sites in many directions, ran elastic bands between some of them, converged the saddles that mattered, and relaxed to both sides of each. The other methods were run only at the first site and r²SCAN's one or two highest tops, so they can miss their own highest. It's that atom's own barrier, with no field and no other defect. The charge is the whole cell's, and the barrier has no correction for its images. The film's strain energy is that of its atoms as they stand, with the guest taken away, over the untouched film. Its lasting change compares the last site with the first, each emptied and relaxed. Two of the film's atoms count as bonded up to 0.33 Å over their covalent radii's sum, unless both are Si, Ge, B or P and they share two or more N, O or C neighbours. A bond is listed as broken or made only if their distance also changes by over 0.5 Å, and a metal's contacts with metals, Si or Ge aren't listed.", "this_charge's_mean_energy_over_the_stablest_at_mid-gap_eV": {"r²SCAN": 0.0, "HSE06": 0.0}, "mean_barrier_eV": {"r²SCAN": 1.3, "r²SCAN+rVV10": 1.3, "PBEsol": 1.23, "HSE06": 1.29, "DD-PBE0": 1.34}, "methods_spread_percent_of_r²SCAN's": 8, "methods_agree_on_the_cells'_order": true, "rates": {"about": "log₁₀ of the rate a second of such a move, from each method's mean barrier, with an assumed prefactor of 10¹³ a second, no field, and the film and the charge unchanged. An error of 0.2 eV is 1.5 powers of ten at 400 °C.", "100 °C": {"r²SCAN": -4.6, "r²SCAN+rVV10": -4.6, "PBEsol": -3.6, "HSE06": -4.4, "DD-PBE0": -5.1, "r²SCAN's_slowest_and_fastest_cells": [-8.8, 0.0]}, "400 °C": {"r²SCAN": 3.3, "r²SCAN+rVV10": 3.3, "PBEsol": 3.8, "HSE06": 3.3, "DD-PBE0": 3.0, "r²SCAN's_slowest_and_fastest_cells": [0.9, 5.8]}}, "by_cell": {"cell 1": {"search": "126 pulls and 27 bands met 53 sites and 14 converged saddles, in 4,434 force calls, until nothing was left to try.", "barrier_eV": {"r²SCAN": 0.96, "r²SCAN+rVV10": 0.96, "PBEsol": 0.91, "HSE06": 0.96, "DD-PBE0": 1.03}, "r²SCAN": {"lowest_site": {"film's_bonds_changed": "none", "neighbours_Å": "O 1.99, O 2.06, O 2.07, O 2.11, O 2.15", "guest's_Bader_charge_e": 1.78, "cell's_moment_μB": 0, "film's_strain_energy_eV": 1.98, "atoms_within_3.6_Å_of_the_guest_xyz": "O -1.41 -1.03 0.95; O -1.42 1.47 -0.26; O -0.75 -0.14 -1.93; O 1.98 -0.15 -0.71; O 1.14 1.69 0.68; Si 2.21 1.50 -0.55; Si -1.63 1.25 -1.88; Si -0.71 -2.37 1.68; O 0.18 -3.01 0.50; O 0.52 0.90 3.00; Si 0.58 2.26 2.15; Si -0.46 -1.54 -2.78; Si 2.39 -1.55 -1.55; Si -3.01 -0.47 1.14; Si -2.15 2.26 1.01; O 1.10 -1.85 -2.48; O 0.27 -1.73 2.78; O 1.63 2.18 -1.88; O -0.92 2.80 1.89; O -2.92 1.03 1.73"}, "highest_top": {"distance_from_the_lowest_site_Å": 1.7, "film's_bonds_changed_since_then": "none", "neighbours_Å": "O 1.90, O 1.98, O 2.01, O 2.08", "guest's_Bader_charge_e": 1.78, "cell's_moment_μB": 0, "film's_strain_energy_eV": 2.41, "atoms_within_3.6_Å_of_the_guest_xyz": "O -0.70 0.31 1.74; O 0.05 1.20 -1.57; O -0.31 -1.23 -1.57; O 0.85 -1.54 1.10; Si 0.49 -0.09 -2.51; Si 0.06 -1.00 2.46; O -0.58 2.72 0.29; O -2.72 0.83 0.21; Si -2.26 0.94 1.77; O 2.05 -0.28 -2.21; Si -0.74 2.64 -1.32; O 2.93 1.27 -0.26; Si -1.00 -2.76 -1.43; O -2.04 -2.69 -0.19; O 3.15 -1.32 -0.07; Si 2.36 -2.32 0.91; Si 3.25 -0.08 -1.11"}, "hops": [{"top_eV": 0.96, "neighbours_at_the_top_Å": "O 1.90, O 1.98, O 2.01, O 2.08", "next_site_eV": 0.13, "neighbours_there_Å": "O 2.00, O 2.02, O 2.05, O 2.10, O 2.13", "guest_moves_Å": 3.3, "film's_largest_move_Å": 0.7}, {"top_eV": 0.96, "neighbours_at_the_top_Å": "O 2.05, O 2.09, O 2.10, O 2.25", "next_site_eV": 0.44, "neighbours_there_Å": "O 2.07, O 2.14, O 2.21, O 2.27, O 2.43", "guest_moves_Å": 3.7, "film's_largest_move_Å": 1.0, "lesser_sites_passed": 3}, {"top_eV": 0.88, "neighbours_at_the_top_Å": "O 1.95, O 1.97, O 2.03", "next_site_eV": 0.35, "neighbours_there_Å": "O 2.08, O 2.10, O 2.10, O 2.11, O 2.17", "guest_moves_Å": 2.6, "film's_largest_move_Å": 1.2}, {"top_eV": 0.68, "neighbours_at_the_top_Å": "O 2.03, O 2.04, O 2.05, O 2.19, O 2.40, O 2.64", "next_site_eV": 0.55, "neighbours_there_Å": "O 2.08, O 2.10, O 2.11, O 2.13, O 2.14", "guest_moves_Å": 1.7, "film's_largest_move_Å": 0.6}, {"top_eV": 0.68, "neighbours_at_the_top_Å": "O 1.99, O 2.08, O 2.17, O 2.21, O 2.62", "next_site_eV": 0.35, "neighbours_there_Å": "O 2.03, O 2.07, O 2.09, O 2.12", "guest_moves_Å": 1.9, "film's_largest_move_Å": 0.5, "lesser_sites_passed": 1}, {"top_eV": 0.66, "neighbours_at_the_top_Å": "O 2.02, O 2.07, O 2.25, O 2.62", "next_site_eV": 0.48, "neighbours_there_Å": "O 2.03, O 2.08, O 2.13, O 2.23", "guest_moves_Å": 2.1, "film's_largest_move_Å": 0.4, "lesser_sites_passed": 1}], "film's_bonds_changed_at_the_end": "none", "lasting_change_in_the_film_eV": 0.0}}, "cell 2": {"search": "192 pulls and 17 bands met 46 sites and 18 converged saddles, in 4,829 force calls, of which the last 3,653 gained little or nothing.", "barrier_eV": {"r²SCAN": 1.41, "r²SCAN+rVV10": 1.4, "PBEsol": 1.35, "HSE06": 1.41, "DD-PBE0": 1.47}, "r²SCAN": {"lowest_site": {"film's_bonds_changed": "none", "neighbours_Å": "O 2.00, O 2.04, O 2.05, O 2.14, O 2.24, O 2.55", "guest's_Bader_charge_e": 1.78, "cell's_moment_μB": 0, "film's_strain_energy_eV": 2.06, "atoms_within_3.6_Å_of_the_guest_xyz": "O -0.37 -0.89 -1.75; O 1.85 -0.68 0.54; O -1.45 1.39 -0.39; O -0.19 -1.49 1.53; O -0.41 1.30 1.78; O 1.34 0.97 -1.94; Si 1.36 -1.26 2.01; Si 0.16 0.28 -2.84; Si -1.84 1.87 1.15; O -2.70 -1.48 1.06; Si -1.64 -1.91 2.22; Si -2.02 1.99 -1.86; O 1.41 -0.09 3.08; Si 3.10 -1.33 -0.36; Si -0.99 -2.38 -2.21; O -1.18 1.18 -2.98; Si 0.56 1.29 3.14; O -0.58 -3.36 -1.02"}, "highest_top": {"distance_from_the_lowest_site_Å": 3.9, "film's_bonds_changed_since_then": "none", "neighbours_Å": "O 1.98, O 2.22, O 2.28, O 2.30", "guest's_Bader_charge_e": 1.8, "cell's_moment_μB": 0, "film's_strain_energy_eV": 2.07, "atoms_within_3.6_Å_of_the_guest_xyz": "O 0.55 -1.87 -0.36; O -0.43 2.14 0.42; O 1.77 1.33 -0.54; O -1.32 0.29 1.86; O -2.46 0.96 -0.39; Si -1.91 1.61 1.01; Si 1.19 2.45 0.52; O 2.67 -0.65 0.53; Si 2.20 -2.10 -0.01; O -1.38 -1.82 -2.07; Si -0.33 -2.85 -1.45; O 1.64 1.94 1.97; Si 3.27 0.56 -0.40; O 0.29 -1.17 3.32; Si -0.79 0.03 3.46"}, "hops": [{"top_eV": 1.41, "neighbours_at_the_top_Å": "O 1.98, O 2.22, O 2.28, O 2.30", "next_site_eV": 0.87, "neighbours_there_Å": "O 2.12, O 2.16, O 2.18, O 2.35, O 2.50", "guest_moves_Å": 4.7, "film's_largest_move_Å": 0.6, "lesser_sites_passed": 2}, {"top_eV": 1.16, "neighbours_at_the_top_Å": "O 2.03, O 2.05, O 2.33, O 2.39", "next_site_eV": 0.32, "neighbours_there_Å": "O 2.01, O 2.04, O 2.09, O 2.11, O 2.18, O 2.60", "guest_moves_Å": 4.0, "film's_largest_move_Å": 0.9, "lesser_sites_passed": 1}, {"top_eV": 1.23, "neighbours_at_the_top_Å": "O 1.90, O 1.96, O 2.02", "next_site_eV": 0.62, "neighbours_there_Å": "O 2.04, O 2.06, O 2.12, O 2.12", "guest_moves_Å": 2.6, "film's_largest_move_Å": 0.4, "lesser_sites_passed": 1}], "film's_bonds_changed_at_the_end": "none", "lasting_change_in_the_film_eV": 0.0}}, "cell 3": {"search": "250 pulls and 20 bands met 44 sites and 14 converged saddles, in 5,616 force calls, of which the last 3,615 gained little or nothing.", "barrier_eV": {"r²SCAN": 1.22, "r²SCAN+rVV10": 1.22, "PBEsol": 1.18, "HSE06": 1.21, "DD-PBE0": 1.28}, "r²SCAN": {"lowest_site": {"film's_bonds_changed": "none", "neighbours_Å": "O 1.98, O 2.06, O 2.07, O 2.08, O 2.39, O 2.63", "guest's_Bader_charge_e": 1.78, "cell's_moment_μB": 0, "film's_strain_energy_eV": 2.02, "atoms_within_3.6_Å_of_the_guest_xyz": "O -0.58 1.05 1.58; O -0.98 -1.71 -0.57; O -0.23 1.18 -1.68; O 2.03 0.30 0.37; O 1.39 -1.53 -1.20; O -2.58 -0.15 0.51; Si 0.00 -2.08 -1.86; Si 2.66 -1.10 -0.28; Si -2.25 0.81 1.79; Si -2.62 -1.60 -0.27; Si 2.49 1.92 0.33; Si 0.29 2.78 -1.50; O -0.43 -1.08 -3.04; O 1.80 2.52 -1.00; Si 0.42 2.11 2.47; Si -0.29 0.51 -3.22; O 0.81 -2.03 2.45; O -0.56 3.38 -0.27; O 1.73 2.50 1.61"}, "highest_top": {"distance_from_the_lowest_site_Å": 3.9, "film's_bonds_changed_since_then": "none", "neighbours_Å": "O 1.94, O 1.97, O 2.01", "guest's_Bader_charge_e": 1.79, "cell's_moment_μB": 0, "film's_strain_energy_eV": 2.06, "atoms_within_3.6_Å_of_the_guest_xyz": "O 0.04 1.93 0.06; O -0.18 -1.65 -1.06; O -1.68 -0.82 0.74; O 1.28 1.05 2.10; Si -1.50 -2.21 -0.17; Si 1.48 2.17 0.94; O -1.58 1.41 -1.92; Si -0.65 2.62 -1.33; O 2.67 1.68 -0.04; Si -3.08 0.14 0.91; O 1.21 0.67 -2.95; Si 0.84 -2.72 -1.92; O -2.65 1.43 1.74; O -3.50 0.43 -0.60; O 0.91 -1.25 3.24"}, "hops": [{"top_eV": 0.13, "neighbours_at_the_top_Å": "O 1.98, O 2.04, O 2.08, O 2.25, O 2.54, O 2.58", "next_site_eV": 0.0, "neighbours_there_Å": "O 2.00, O 2.06, O 2.08, O 2.12, O 2.29", "guest_moves_Å": 1.1, "film's_largest_move_Å": 0.3}, {"top_eV": 0.65, "neighbours_at_the_top_Å": "O 1.92, O 1.95, O 1.98, O 2.55", "next_site_eV": 0.44, "neighbours_there_Å": "O 1.93, O 2.06, O 2.06, O 2.08, O 2.45", "guest_moves_Å": 1.8, "film's_largest_move_Å": 0.3}, {"top_eV": 1.22, "neighbours_at_the_top_Å": "O 1.94, O 1.97, O 2.01", "next_site_eV": 0.4, "neighbours_there_Å": "O 2.01, O 2.04, O 2.04, O 2.11, O 2.14", "guest_moves_Å": 3.2, "film's_largest_move_Å": 0.4, "lesser_sites_passed": 1}, {"top_eV": 1.2, "neighbours_at_the_top_Å": "O 1.94, O 2.07, O 2.13, O 2.27", "next_site_eV": 0.53, "neighbours_there_Å": "O 2.02, O 2.06, O 2.17, O 2.23", "guest_moves_Å": 2.9, "film's_largest_move_Å": 0.6}, {"top_eV": 0.89, "top_is": "the highest point of a pull or a band, as no saddle converged", "neighbours_at_the_top_Å": "O 1.97, O 2.04, O 2.07, O 2.12, O 2.55", "next_site_eV": 0.49, "neighbours_there_Å": "O 2.03, O 2.03, O 2.05, O 2.05", "guest_moves_Å": 4.1, "film's_largest_move_Å": 0.6}], "film's_bonds_changed_at_the_end": "none", "lasting_change_in_the_film_eV": 0.0}}, "cell 4": {"search": "278 pulls and 16 bands met 52 sites and 23 converged saddles, in 7,971 force calls, of which the last 3,821 gained little or nothing.", "barrier_eV": {"r²SCAN": 1.61, "r²SCAN+rVV10": 1.62, "PBEsol": 1.47, "HSE06": 1.57, "DD-PBE0": 1.59}, "r²SCAN": {"lowest_site": {"film's_bonds_changed": "none", "neighbours_Å": "O 1.98, O 2.02, O 2.06, O 2.13, O 2.44", "guest's_Bader_charge_e": 1.79, "cell's_moment_μB": 0, "film's_strain_energy_eV": 1.83, "atoms_within_3.6_Å_of_the_guest_xyz": "O -0.66 -1.29 -1.35; O 0.05 1.70 1.09; O 0.69 -1.12 1.58; O -1.92 0.91 -0.08; O 0.29 0.76 -2.30; Si -1.56 2.16 0.95; Si -0.90 -0.35 -2.71; O -0.95 -2.93 0.64; Si 1.47 2.19 1.81; Si -1.35 -2.76 -0.90; Si 0.10 -2.69 1.82; Si 1.32 -0.50 3.05; O 1.98 0.90 2.65; Si -3.07 1.04 -1.29; O -2.36 0.32 -2.56; O 2.54 2.40 0.64"}, "highest_top": {"distance_from_the_lowest_site_Å": 4.5, "film's_bonds_changed_since_then": "none", "neighbours_Å": "O 1.98, O 2.03, O 2.13, O 2.15, O 2.43", "guest's_Bader_charge_e": 1.78, "cell's_moment_μB": 0, "film's_strain_energy_eV": 2.41, "atoms_within_3.6_Å_of_the_guest_xyz": "O -0.41 -0.43 -1.89; O -0.43 -0.28 1.96; O 1.82 -0.02 -1.12; O 1.59 0.93 1.11; O -2.21 0.80 0.65; Si 1.15 -0.02 2.43; Si 1.00 0.16 -2.55; Si -2.10 -0.37 1.80; Si 2.62 1.09 -0.21; Si -2.01 -0.22 -2.35; O -2.46 -1.75 1.04; O -0.94 -2.99 -0.61; O 1.79 -1.48 2.21; O -2.43 1.26 -1.82; O 0.73 1.72 -2.77; O -2.79 -1.38 -1.56; Si -2.50 -2.53 -0.42"}, "hops": [{"top_eV": 0.9, "neighbours_at_the_top_Å": "O 1.98, O 2.05, O 2.06, O 2.65", "next_site_eV": 0.45, "neighbours_there_Å": "O 2.10, O 2.13, O 2.18, O 2.29, O 2.31", "guest_moves_Å": 3.8, "film's_largest_move_Å": 0.5, "lesser_sites_passed": 1}, {"top_eV": 1.61, "neighbours_at_the_top_Å": "O 1.98, O 2.03, O 2.13, O 2.15, O 2.43", "next_site_eV": 1.02, "neighbours_there_Å": "O 1.96, O 2.02, O 2.10, O 2.18", "guest_moves_Å": 5.0, "film's_largest_move_Å": 0.5, "lesser_sites_passed": 1}, {"top_eV": 1.22, "neighbours_at_the_top_Å": "O 2.06, O 2.07, O 2.24, O 2.59", "next_site_eV": 0.63, "neighbours_there_Å": "O 2.05, O 2.13, O 2.14, O 2.25, O 2.27", "guest_moves_Å": 3.7, "film's_largest_move_Å": 0.3, "lesser_sites_passed": 1}], "film's_bonds_changed_at_the_end": "none", "lasting_change_in_the_film_eV": 0.0}}}, "run_times": ["further relaxations at one charge, in r²SCAN at the searches' cutoff, in our DFT code, 4 runs (109 atoms): 608 to 888 s each on 8 vCPUs (AMD EPYC).", "a stretch of the search for hops, in r²SCAN at the searches' cutoff, in our DFT code, 10 runs (109 atoms): 808 to 7,368 s each on 8 vCPUs (AMD EPYC, Intel Xeon).", "single points in r²SCAN, with the search for lower states, in our DFT code, 10 runs (108 to 109 atoms): 88 to 334 s each on 8 vCPUs (AMD EPYC).", "single points in r²SCAN, then r²SCAN+rVV10, then PBEsol, with the search for lower states, in our DFT code, 11 runs (109 atoms): 60 to 94 s each on 8 vCPUs (AMD EPYC).", "single points in HSE06, then DD-PBE0, with the search for lower states, in our DFT code, 11 runs (109 atoms): 13 to 27 s each on one H200.", "relaxations of the film with the guest taken out, in r²SCAN at the searches' cutoff, in our DFT code, 4 runs (108 atoms): 168 to 248 s each on 4 vCPUs (AMD EPYC).", "bands that could complete a lower chain, in r²SCAN at the searches' cutoff, in our DFT code, 2 runs (109 atoms): 33 to 38 s each on one H100."]}